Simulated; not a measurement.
{"formula": "Sr2La2CuMnO8", "space_group": "C2/m", "property": "band gap and magnetic moments under pressure", "method": {"name": "r²SCAN+U (U = 1.7 eV on Mn), from cells of slightly less and more volume with the shape and atoms relaxed, at 0 K", "program": "dft", "known_error": "In our tests of r²SCAN on nine mostly stiff crystals without moments, the gap's dE/d ln V was on average 1.0 eV from the measured one and its dE/dP 7 meV per GPa, though a soft crystal's error per GPa can be many times that, and those tests say nothing of a magnet's slopes."}, "notes": ["The remaining notes are on the crystal's structure and ground state.", "r²SCAN binds monovalent Cu in oxides too weakly against divalent Cu and the metal, by about 0.1 eV for each Cu atom in our test against measurement. So it makes Cu₂O unstable against CuO and Cu, though the real one is stable.", "r²SCAN+U can choose the wrong magnetic order, or give one to a crystal that really has none."], "caution": "Some of these results are doubtful; see the notes after them.", "values": {"gap_slope_with_pressure_meV_per_GPa": 6.2, "gap_slope_with_log_volume_eV": -0.88, "least_direct_gap_slope_with_log_volume_eV": -0.9, "log_moment_slope_with_log_volume": 0.44, "hydrostatic_bulk_modulus_GPa": 143}, "structure": {"cell": {"a": 13.447, "b": 3.78, "c": 15.25, "beta": 106.92}, "sites": [["Sr", "4i", 0.3525, 0, 0.2168], ["Sr", "4i", 0.3579, 0, 0.9637], ["La", "4i", 0.3601, 0, 0.4638], ["La", "4i", 0.3654, 0, 0.7112], ["Cu", "4i", 0.0057, 0, 0.6269], ["Mn", "4i", 0.005, 0, 0.8758], ["O", "2a", 0, 0, 0], ["O", "2c", 0, 0, 0.5], ["O", "4i", 0.004, 0, 0.753], ["O", "4i", 0.1514, 0, 0.1695], ["O", "4i", 0.1566, 0, 0.915], ["O", "4i", 0.1797, 0, 0.4205], ["O", "4i", 0.1871, 0, 0.6644], ["O", "4i", 0.5014, 0, 0.8746], ["O", "4i", 0.4984, 0, 0.3754]], "relaxed_in": "r²SCAN+U (U = 1.7 eV on Mn)", "starting_structure": "a calculated one from the Alexandria database"}, "ground_state": {"method": "r²SCAN+U", "program": "dft", "energy_above_hull_meV_per_atom": 7, "band_gap_eV": 0.35, "magnetic_order": "antiferromagnetic"}, "notes_on_the_results": {"notes": ["With 1% less and more volume (steps of 0.01 in ln V), and the shape and atoms relaxed, in the same magnetic order, the pressure changes by +1.46 and −1.39 GPa, which is a bulk modulus of 143 GPa. Each 1% of volume changes a by 0.39%, b by 0.31% and c by 0.31%, and the angles too.", "The r²SCAN+U gap changes by +9 meV when squeezed and by −9 meV when stretched, so dE/d ln V is −0.88 eV and dE/dP is 6.2 meV per GPa.", "The least direct gap changes by +9 meV when squeezed and by −9 meV when stretched, so its dE/d ln V is −0.90 eV and its dE/dP is 6.3 meV per GPa.", "The integral of the spin density's size, which is 0.29 μB per atom, changes by −0.44% when squeezed and by +0.44% when stretched, so d ln m/d ln V is 0.44.", "A slope of under 1 eV in the volume is within the method's error, so even its sign is unsure.", "The remaining notes are on the crystal's structure and ground state.", "The crystal has moments on Cu, which has no U, and in our tests on such compounds the gap in r²SCAN+U was typically a third of HSE06's."]}, "run_times": {"this_property": ["r²SCAN+U relaxation in a fixed cell, 9 runs (56 atoms, 72 k-points, spin-polarised): from 60 s (1 step) to 8.2 min (5 steps) on 16 vCPUs, summing to 35 min.", "r²SCAN+U single point with band energies, 3 runs (56 atoms, 72 k-points, bands at 48 k-points, spin-polarised): 3.1 to 3.6 min each on 16 vCPUs (Intel Xeon), summing to 10 min.", "Together these used 12 vCPU-hours."]}}